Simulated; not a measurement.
{"formula": "Cd2Sn2SbP3", "space_group": "C2", "property": "point defect", "of": {"defect": "Li on Cd's site"}, "method": {"name": "HSE06 supercell at one k-point, with the atoms held where r²SCAN+rVV10 left them after a search in PBEsol, and corrected for its size", "program": "VASP 6.6.1, with our DFT code for the band gap and the permittivities, and pydefect 0.10.1 for the correction"}, "notes": ["Charges from +1 to −1 were calculated, in a supercell of 48 atoms whose images lie 11.3 Å apart. There, at one mean-value k-point, away from Γ, VASP relaxed eight defect structures with PBEsol, and then, with r²SCAN+rVV10, the best at each charge that the defect held. A relaxation stops, often at its first step in the second functional, once it is predicted to gain under 4 meV more in the first or 8 meV in the second, and that gain is counted. One that runs out of steps may have up to 50 meV left. The size correction (after Kumagai and Oba) uses a static permittivity of 13.3 to 14.7 by axis, from our DFT code's perturbation theory with r²SCAN. That functional gives this crystal a direct gap of only 0.48 eV, so the permittivity is a rough one, from a coarse k-mesh that avoids the points of high symmetry.", "Only the nearest neighbours are listed, so longer bonds may be left out.", "A shallow level's depth isn't the hybrid's own, since the model takes its mass and permittivity from the study in r²SCAN."], "caution": "Some of these results are doubtful; see the notes after them.", "structure": {"cell": {"a": 13.273, "b": 6.029, "c": 6.097, "beta": 116.65}, "sites": [["Cd", "4c", 0.1358, 0, 0.8632], ["Sn", "4c", 0.1286, 0.5332, 0.3909], ["Sb", "2a", 0, 0.2603, 0], ["P", "2b", 0, 0.7672, 0.5], ["P", "4c", 0.2505, 0.2739, 0.7393]], "relaxed_in": "r²SCAN+rVV10", "starting_structure": "a calculated one from the Open Quantum Materials Database"}, "values": {"host_band_gap_eV": 0.8, "stable_charges": [0, -1], "transition_levels": [{"charges": "0/-1", "above_valence_band_eV": 0.03, "below_conduction_band_eV": 0.78, "kind": "shallow acceptor"}]}, "ground_state": {"method": "r²SCAN+rVV10", "program": "our DFT code", "energy_above_hull_meV_per_atom": 25, "magnetic_order": "none"}, "notes_on_the_results": {"notes": ["VASP then ran HSE06 on two of the defect's structures and on the perfect cell, with the atoms held. Those are the states that were stable in r²SCAN or might become so, and the hybrid hasn't tested any other charge. The valence-band top is the perfect cell's highest level, moved by r²SCAN's step from its k-point to the true top, and the gap of 0.8 eV is HSE06's by our DFT code. These values leave out spin–orbit coupling, which narrows the ground state's gap by 0.05 eV.", "As the Fermi level rises through the gap, the defect's charge goes from 0 to −1. (0/−1) is shallow: no deeper state of its hole was found, and a hydrogen-like model with a calculated band mass of 0.38 free-electron masses binds it by roughly 0.026 eV. No positive state was found to be stable in the gap.", "Counting from the valence-band top, the study from r²SCAN+rVV10's energies, in the same gap, has (0/−1) shallow, about 0.026 eV from the valence-band top by a hydrogen-like model.", "At a charge of −1, it has 3 P at 2.46 to 2.50 Å and 1 Sb at 2.68 Å, where Cd had 3 P at 2.56 to 2.59 Å and 1 Sb at 2.78 Å.", "In HSE06 some of the charge is in a band at a charge of 0, so that state is left out.", "These further numbers aren't settled. A state at a charge of 0 isn't counted, since some of the charge is in a band. If it is counted, then by HSE06's own states, at 0 and −1, (0/−1) lies 0.05 eV above the valence-band top. The energy of so spread a hole depends on the cell. At its one k-point, the perfect crystal's highest filled level lies 0.19 eV below the valence-band top, and the hole gains up to 0.10 eV by exchange with itself.", "The remaining notes are on the crystal's structure and ground state.", "In r²SCAN+rVV10, a gap as narrow as this crystal's is often half the real one, or less."], "on_the_method": {"known_error": "Only two deep acceptors' levels were checked, which were 0.06 and 0.13 eV deeper than measured."}}, "run_times": {"this_property": ["Our DFT code, r²SCAN single point, 2 runs (8 atoms): 21 s (50 k-points) and 29 s (200 k-points) on 4 vCPUs.", "Our DFT code, r²SCAN single point with band energies, 2 runs (8 atoms, 120 k-points): 11 s (bands at 5 k-points) and 71 s (bands at 180 k-points) on 4 vCPUs.", "Our DFT code, HSE06 single point with band energies (8 atoms, 75 k-points, bands at 1 k-point): 83 s on 16 vCPUs (AMD EPYC).", "Our DFT code, r²SCAN single point with band energies (8 atoms, 5×5×5 k-mesh, bands at 4 k-points): 10 s on 4 vCPUs (AMD EPYC 9R45).", "Our DFT code, r²SCAN DFPT permittivity and Born charges with their ground state (8 atoms, 48 k-points): 8.2 min on 4 vCPUs (Intel Xeon Platinum 8488C).", "Our DFT code, r²SCAN DFPT Γ-point phonons with their ground state (8 atoms, 48 k-points): 40 min on 4 vCPUs (Intel Xeon 6975P-C).", "pydefect, finite-size charge corrections, 8 runs: 2 s each on 4 vCPUs (AMD EPYC), summing to 16 s.", "Its runs, timed or not, include those on the perfect crystal, and the semilocal search for the defect's structures."]}}